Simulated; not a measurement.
{"formula": "SiO2", "space_group": "C222_1", "property": "Bader charges", "method": {"name": "r²SCAN, with Bader's analysis of the density", "program": "our DFT code", "known_error": "In our tests on over 100 crystals, our DFT code's and VASP's mean charges of an element differed by 0.01 e in the median, and by about 0.3 e at most, in perchlorates, where our DFT code's match a calculation with all the electrons."}, "notes": ["A Bader charge is not an oxidation state: in a salt it's usually smaller, and in an alloy it also counts how the atoms share the space.", "Our own script averages the atoms' charges, and gives any maximum of the density on a bond between two like atoms of a non-metal or metalloid to those atoms.", "The remaining notes are on the crystal's structure and ground state.", "The gap in r²SCAN is typically 20 to 30% too narrow, by our tests."], "caution": "The crystal's structure or ground state is in some doubt; see the notes after the results.", "structure": {"cell": {"a": 4.933, "b": 8.82, "c": 8.209}, "sites": [["Si", "8c", 0.0906, 0.1639, 0.4372], ["O", "4a", 0.809, 0, 0], ["O", "4b", 0, 0.1542, 0.25], ["O", "8c", 0.161, 0.2181, 0.9515]], "relaxed_in": "r²SCAN", "starting_structure": "a calculated one from the Materials Project"}, "values": {"mean_charges_e": {"Si": 3.37, "O": -1.69}, "mean_basin_volumes_Å3": {"Si": 2.7, "O": 19.0}}, "ground_state": {"method": "r²SCAN", "program": "our DFT code", "energy_above_hull_meV_per_atom": 9, "magnetic_order": "none"}, "notes_on_the_results": {"notes": ["The basins leave out 9% of the cell, where the density is under 0.001 electrons per bohr³.", "The remaining notes are on the crystal's structure and ground state.", "The crystal's relaxation began in space group P2_1 with 12 atoms in the primitive cell, and ended within 0.03 Å of the higher symmetry of space group C222_1.", "The crystal lies 9 meV per atom above another structure of this formula, a measured one (COD 9005017) in space group P3_221."]}, "run_times": {"this_property": ["Our DFT code, r²SCAN single point with Bader charges (12 atoms, 256 k-points): 24 s on 4 vCPUs (AMD EPYC)."]}}